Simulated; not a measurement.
{"formula": "Ti6ZnAs2", "space_group": "P-62m", "property": "orbital make-up of the electronic states", "method": {"name": "r²SCAN, with Löwdin's projections of the states", "program": "our DFT code", "known_error": "In our tests on 61 crystals, our DFT code and VASP agreed within 0.05 eV on a centre and 1 point on a share nine times in ten, but another choice of orbitals often changes a share by 10 to 60% of itself, and typically moves a centre by 0.1 eV, or by 0.3 for an early metal's d and 0.7 for a metal's p."}, "notes": ["Our DFT code projects the states on free atoms' orbitals, made orthogonal by Löwdin's method, and our own script averages over energy, so counts and shares are approximate.", "A shell's centre is the mean energy of the middle 80% of its filled states, over all its element's atoms, and its marks are the means around their 10% and 90% points. Its count includes its share of the bonds, so a formally empty shell has one too.", "In our tests against measurement (in arXiv:1505.05245 and arXiv:2007.11150), r²SCAN put the d states of Zn and Cd 1.6 to 3.2 eV too high.", "Energies are from the Fermi level, and states are counted down to −17 eV. A shell may have gaps between its marks, so its centre is a mean and needn't be a level. Weight in a distant band can pull a mark far out, and the centre too.", "Densities of states are of both spins, and are converged to about 5%, except beside narrow peaks and in dips. Those at the Fermi level are averaged over about 0.1 eV, so beside a steep edge they take in its tail.", "The rest of the states lies in shells that aren't named, such as most elements' outer s, or in no orbital, as between the atoms. Most metals' empty p shells aren't projected on, so their neighbours' counts and shares take in part of that weight."], "values": {"filled_shells": {"Ti 3d": {"electrons_per_atom": 3.0, "centre_eV": -1.35, "lower_mark_eV": -4.5, "upper_mark_eV": -0.3}, "Zn 3d": {"electrons_per_atom": 9.9, "centre_eV": -7.38, "lower_mark_eV": -7.5, "upper_mark_eV": -7.3}, "As 4s": {"electrons_per_atom": 1.6, "centre_eV": -11.9, "lower_mark_eV": -12.5, "upper_mark_eV": -9.7}, "As 4p": {"electrons_per_atom": 3.9, "centre_eV": -4.04, "lower_mark_eV": -5.5, "upper_mark_eV": -2.1}}, "states_at_the_fermi_level_per_eV_per_atom": 0.71, "mean_states_per_eV_per_atom_in_ranges_from_the_fermi_level": {"−1.5 to 0 eV": 1.03, "−0.3 to 0 eV": 0.81, "0 to 0.3 eV": 0.49, "0 to 1.5 eV": 0.79}, "shares_at_the_fermi_level_percent": {"Ti 3d": 91, "As 4p": 2, "Zn 3d": 1, "the rest": 6}, "states_at_the_fermi_level_per_eV_per_atom_of_its_element": {"Ti 3d": 0.98, "Zn 3d": 0.063, "As 4s": 0.007, "As 4p": 0.064}}, "structure": {"cell": {"a": 6.883, "c": 3.519}, "sites": [["Ti", "3f", 0.411, 0, 0], ["Ti", "3g", 0.7453, 0, 0.5], ["Zn", "1a", 0, 0, 0], ["As", "2d", "1/3", "2/3", 0.5]], "relaxed_in": "r²SCAN", "starting_structure": "a calculated one from the Alexandria database"}, "ground_state": {"method": "r²SCAN", "program": "our DFT code", "energy_above_hull_meV_per_atom": 39, "magnetic_order": "none"}, "notes_on_the_results": {"notes": ["Within 1.5 eV of the Fermi level the density of states, per eV and atom and averaged over about 0.1 eV, is highest (1.89) at −0.70 eV. It stays above half of that from −1.03 to −0.28 eV. Within 1.5 eV of the Fermi level it is lowest (0.21) at −1.25 eV."]}, "run_times": {"this_property": ["Our DFT code, r²SCAN single point with density of states (9 atoms, 360 k-points, 2,299-point k-mesh for the density of states): 64 s on 4 vCPUs (AMD EPYC)."]}}